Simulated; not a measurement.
{"conductor": "Al3Hf (D022)", "space_group": "I4/mmm (139)", "shape": "a free-standing (112) film", "atoms_in_the_bare_cut's_repeat": "Al12Hf4", "nominal_thickness_nm_at_r²SCAN's_lattice": 0.94, "series": ["The (112) films of Al3Hf (D022)"], "about": "The ballistic conductance counts the channels that are open along the current, with the atoms at rest. It's the most that this perfect periodic structure could pass, with ideal contacts, and isn't a resistivity: a real line conducts far less once it's longer than a mean free path, and roughness can scatter its surface's states most.", "method": "Plane-wave PAW DFT in VASP, in r²SCAN, PBEsol, RPBE and PBEsol+SOC, at 450 eV, with the datasets Al and Hf_pv, about 15 Å of vacuum and no dipole correction. The structure is r²SCAN's, and in PBEsol and RPBE it's scaled evenly to that method's own bulk volume, without being relaxed again. PBEsol+SOC adds spin–orbit coupling to PBEsol's converged potential, without further self-consistency. The self-consistent run, which gives the work function, has a Gaussian smearing of 0.06 eV, and k-points that span 60 Å or more. In its fixed potential we took the bands and their slopes at 705 k-points in r²SCAN, on a mesh that is 3 times as fine near the Fermi level. Our own script then continued each level linearly across its cell of that mesh, found the chemical potential at 300 K, and averaged the number of open channels over the electrons' energies. The bulk's values are calculated likewise, along the same direction. The nominal thickness is that of a layer that holds the conductor's atoms at the bulk's mean volume for an atom. The excess energy is at 0 K, over as much of the bulk crystal as its atoms make. 1 fΩ m² is 10⁻¹⁵ Ω m², and one quantum is 77.5 µS.", "structure_found_by": "It's a flat cut through the crystal. It keeps r²SCAN's bulk lattice along its plane, in the shortest repeat. PBEsol relaxed all its atoms, both as cut and from a shaken start with no symmetry. The shaken one ended no lower, to within 6 meV, so r²SCAN then relaxed the other. Longer repeats and other packings weren't searched, so it needn't be the lowest form, and a real film might reconstruct or break up. r²SCAN's relaxation has 0.1 eV of smearing, and k-points that span 40 Å or more. With those it also tried a start with parallel moments and one with mixed signs. No moment of 0.1 μB stayed that lowers the cell by 3 meV, so the final runs start with no spin.", "tests": "Our sums gave free electrons' exact conductance within 1% in one, two and three dimensions, but they can miscount at a node or a small gap, usually upwards, unless the mesh there is very fine. Several metals' bulk conductances are within about 1% of those that a second code, our DFT code, gave by another method, and CoSi's and CuAl2's within 3%. A finer mesh moved most tested bulks' by at most about 1%. In seven films, of Cu, Ru, Mo, NiAl, MoP, CoSi and NbAs, a cutoff of 600 eV, 5 Å more vacuum, denser k-points or a finer mesh for the bands moved r²SCAN's conductance by at most 1.1%, its excess energy by 0.4% and its work function by 0.03 eV (0.7%). ", "lab_check": "The conductance hasn't been checked against measurements. The work functions missed our check, on 24 clean faces of ten elements, in films of 1.5 nm or more, against Derry, Kern and Worth's recommended values (as arXiv:1902.07811 quotes them). On average r²SCAN's were 0.28 eV (5.9%) off, PBEsol's 0.20 eV (4.2%) and RPBE's 0.41 eV (8.7%), mostly too low, where our mark was 5%. Their changes between faces were 38 to 43% off, against a mark of 35%, though about 89% had the right sign.", "results": {"r²SCAN": {"ballistic_conductance_along": {"[11-1]": {"in_quanta_of_2e2_over_h_per_nm_of_width": 4.94, "per_area_of_the_cross_section_per_fOhm_m2": 0.408, "the_bulk's_per_fOhm_m2": 0.485, "over_the_bulk's": 0.841, "quanta_with_the_chemical_potential_shifted_by_eV": {"-0.2": 4.75, "-0.1": 6.0, "+0.1": 4.41, "+0.2": 4.11}, "conductivity_over_the_bulk's_if_all_states_had_one_lifetime": 0.499}, "[1-10]": {"in_quanta_of_2e2_over_h_per_nm_of_width": 4.28, "per_area_of_the_cross_section_per_fOhm_m2": 0.353, "the_bulk's_per_fOhm_m2": 0.465, "over_the_bulk's": 0.758, "quanta_with_the_chemical_potential_shifted_by_eV": {"-0.2": 4.64, "-0.1": 4.91, "+0.1": 4.46, "+0.2": 4.44}, "conductivity_over_the_bulk's_if_all_states_had_one_lifetime": 0.391}}, "density_of_states_at_the_chemical_potential_per_eV_and_atom_of_the_conductor": 0.391, "the_bulk's_density_of_states": 0.289, "work_function_eV": 4.15, "excess_energy_eV_per_atom": 0.366, "excess_energy_per_nominal_surface_J_m2": 1.62}, "PBEsol": {"lengths_scaled_by": 0.999, "ballistic_conductance_along": {"[11-1]": {"in_quanta_of_2e2_over_h_per_nm_of_width": 5.06, "per_area_of_the_cross_section_per_fOhm_m2": 0.417, "the_bulk's_per_fOhm_m2": 0.485, "over_the_bulk's": 0.861, "quanta_with_the_chemical_potential_shifted_by_eV": {"-0.2": 4.55, "-0.1": 5.94, "+0.1": 4.44, "+0.2": 4.21}, "conductivity_over_the_bulk's_if_all_states_had_one_lifetime": 0.507}, "[1-10]": {"in_quanta_of_2e2_over_h_per_nm_of_width": 4.3, "per_area_of_the_cross_section_per_fOhm_m2": 0.355, "the_bulk's_per_fOhm_m2": 0.462, "over_the_bulk's": 0.768, "quanta_with_the_chemical_potential_shifted_by_eV": {"-0.2": 4.59, "-0.1": 4.99, "+0.1": 4.41, "+0.2": 4.51}, "conductivity_over_the_bulk's_if_all_states_had_one_lifetime": 0.385}}, "density_of_states_at_the_chemical_potential_per_eV_and_atom_of_the_conductor": 0.44, "the_bulk's_density_of_states": 0.31, "work_function_eV": 4.16, "excess_energy_eV_per_atom": 0.379, "excess_energy_per_nominal_surface_J_m2": 1.68}, "RPBE": {"lengths_scaled_by": 1.0134, "ballistic_conductance_along": {"[11-1]": {"in_quanta_of_2e2_over_h_per_nm_of_width": 4.98, "per_area_of_the_cross_section_per_fOhm_m2": 0.406, "the_bulk's_per_fOhm_m2": 0.474, "over_the_bulk's": 0.856, "quanta_with_the_chemical_potential_shifted_by_eV": {"-0.2": 4.5, "-0.1": 5.82, "+0.1": 4.36, "+0.2": 4.07}, "conductivity_over_the_bulk's_if_all_states_had_one_lifetime": 0.496}, "[1-10]": {"in_quanta_of_2e2_over_h_per_nm_of_width": 4.32, "per_area_of_the_cross_section_per_fOhm_m2": 0.352, "the_bulk's_per_fOhm_m2": 0.454, "over_the_bulk's": 0.775, "quanta_with_the_chemical_potential_shifted_by_eV": {"-0.2": 4.61, "-0.1": 5.06, "+0.1": 4.36, "+0.2": 4.31}, "conductivity_over_the_bulk's_if_all_states_had_one_lifetime": 0.385}}, "density_of_states_at_the_chemical_potential_per_eV_and_atom_of_the_conductor": 0.454, "the_bulk's_density_of_states": 0.316, "work_function_eV": 3.99, "excess_energy_eV_per_atom": 0.32, "excess_energy_per_nominal_surface_J_m2": 1.38}, "PBEsol+SOC": {"lengths_scaled_by": 0.999, "ballistic_conductance_along": {"[11-1]": {"in_quanta_of_2e2_over_h_per_nm_of_width": 4.89, "per_area_of_the_cross_section_per_fOhm_m2": 0.404, "the_bulk's_per_fOhm_m2": 0.48, "over_the_bulk's": 0.843, "quanta_with_the_chemical_potential_shifted_by_eV": {"-0.2": 4.23, "-0.1": 5.54, "+0.1": 4.33, "+0.2": 4.07}, "conductivity_over_the_bulk's_if_all_states_had_one_lifetime": 0.47}, "[1-10]": {"in_quanta_of_2e2_over_h_per_nm_of_width": 4.2, "per_area_of_the_cross_section_per_fOhm_m2": 0.347, "the_bulk's_per_fOhm_m2": 0.456, "over_the_bulk's": 0.76, "quanta_with_the_chemical_potential_shifted_by_eV": {"-0.2": 4.2, "-0.1": 4.68, "+0.1": 4.27, "+0.2": 4.34}, "conductivity_over_the_bulk's_if_all_states_had_one_lifetime": 0.37}}, "density_of_states_at_the_chemical_potential_per_eV_and_atom_of_the_conductor": 0.448, "the_bulk's_density_of_states": 0.309}}, "agreement_on_the_conductance_per_area": {"[11-1]": {"range_across_methods_as_percent_of_their_mean": 3, "it_is": "below the bulk's in every method"}, "[1-10]": {"range_across_methods_as_percent_of_their_mean": 2, "it_is": "below the bulk's in every method"}}, "inside_the_film": {"about": "In r²SCAN. The shares of the conductance along [11-1] weigh each state by its projections on the atoms' spheres, which favour d orbitals.", "layers": 4, "spacings_of_the_top_layers_in_the_bulk_and_here_A": [[2.349, 2.328], [2.349, 2.362], [2.349, 2.328]], "percent_of_the_conductance_by_layer_from_the_top": [["Al3Hf", 32.7], ["Al3Hf", 17.3], ["Al3Hf", 17.3], ["Al3Hf", 32.7]]}, "structure_in_r²SCAN": {"repeat_A": [[5.2206, 0.0, 0.0], [0.0, 5.5422, 0.0]], "currents'_directions": {"[11-1]": [1.0, 0.0, 0.0], "[1-10]": [0.0, 1.0, 0.0]}, "atoms_A": [["Al", 3.435, 1.453, 7.498], ["Al", 3.435, 4.089, 7.498], ["Al", 0.534, 0.0, 7.383], ["Hf", 0.848, 2.771, 7.583], ["Al", 4.883, 4.142, 9.845], ["Al", 4.883, 1.4, 9.845], ["Al", 2.354, 2.771, 9.899], ["Hf", 2.239, 0.0, 9.686], ["Al", 1.146, 1.371, 12.155], ["Al", 1.146, 4.171, 12.155], ["Al", 3.674, 0.0, 12.101], ["Hf", 3.79, 2.771, 12.314], ["Al", 2.593, 4.225, 14.502], ["Al", 2.593, 1.318, 14.502], ["Al", 0.274, 2.771, 14.617], ["Hf", -0.04, 0.0, 14.417]]}, "run_times": ["r²SCAN relaxation of a bulk crystal, in VASP, 2 runs (4 atoms): 52 to 136 s each on 16 vCPUs (AMD EPYC).", "r²SCAN bands of a bulk crystal, in VASP (4 atoms): 878 s on 32 vCPUs (AMD EPYC).", "PBEsol relaxation of a bulk crystal, in VASP, 2 runs (4 atoms): 27 to 42 s each on 16 vCPUs (AMD EPYC, Intel Xeon).", "PBEsol bands of a bulk crystal, in VASP (4 atoms): 510 s on 32 vCPUs (AMD EPYC).", "RPBE relaxation of a bulk crystal, in VASP, 2 runs (4 atoms): 23 to 39 s each on 16 vCPUs (AMD EPYC, Intel Xeon).", "RPBE bands of a bulk crystal, in VASP (4 atoms): 536 s on 32 vCPUs (AMD EPYC).", "PBEsol bands with spin–orbit coupling of a bulk crystal, in VASP (4 atoms): 1,892 s on 32 vCPUs (AMD EPYC).", "PBEsol relaxation of a film, in VASP, 2 runs (16 atoms): 229 to 622 s each on 16 vCPUs (AMD EPYC).", "r²SCAN relaxation of a film, in VASP (16 atoms): 903 s on 16 vCPUs (Intel Xeon).", "r²SCAN single point of a film, in VASP, 2 runs (16 atoms): 832 to 862 s each on 16 vCPUs (AMD EPYC).", "r²SCAN bands of a film, in VASP (16 atoms): 8,655 s on 16 vCPUs (AMD EPYC).", "r²SCAN single point of a bulk crystal, in VASP (4 atoms): 1,009 s on 16 vCPUs (AMD EPYC).", "PBEsol bands of a film, in VASP (16 atoms): 3,111 s on 16 vCPUs (AMD EPYC).", "PBEsol single point of a bulk crystal, in VASP (4 atoms): 222 s on 16 vCPUs (AMD EPYC).", "RPBE bands of a film, in VASP (16 atoms): 3,989 s on 16 vCPUs (AMD EPYC).", "RPBE single point of a bulk crystal, in VASP (4 atoms): 391 s on 16 vCPUs (Intel Xeon).", "PBEsol bands with spin–orbit coupling of a film, in VASP (16 atoms): 22,573 s on 16 vCPUs (AMD EPYC)."]}